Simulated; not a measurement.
{"formula": "InSn3Bi", "space_group": "Pnma", "property": "plasma frequency and Fermi velocity", "method": {"name": "r²SCAN+rVV10", "program": "The DFT code and BoltzTraP2 26.3.1", "known_error": "In our tests on 28 metals, its plasma frequencies missed the measured ones by 13% in the median and were mostly too high, most of all in the magnets Fe and FeSn, at 1.7 and 2.6 times the measured."}, "notes": ["BoltzTraP2 interpolated the bands from 8432 irreducible k-points. The sums over the Fermi surface are at 300 K, without spin–orbit coupling. The plasma frequency is Drude's, unscreened. All electrons are taken to have one mean free path λ, which isn't calculated. Correlations that make electrons heavier are left out."], "caution": "The crystal's structure or ground state is in some doubt; see the notes after the results.", "structure": {"cell": {"a": 9.853, "b": 8.503, "c": 6.881}, "sites": [["In", "4c", 0.1792, 0.25, 0.2191], ["Sn", "4c", 0.3716, 0.25, 0.8091], ["Sn", "8d", 0.1493, 0.0467, 0.5951], ["Bi", "4a", 0, 0, 0]], "relaxed_in": "r²SCAN+rVV10", "starting_structure": "a calculated one from the Alexandria database"}, "values": {"plasma_frequency_eV": 4.64, "rms_fermi_velocity_1e5_m_per_s": 6.83, "resistivity_times_mean_free_path_1e-16_ohm_m2": 17.5, "lowest_plasma_frequency_eV": 4.49, "highest_plasma_frequency_eV": 4.89, "resistivity_times_mean_free_path_along_best_axis_1e-16_ohm_m2": 16.0, "resistivity_times_mean_free_path_along_worst_axis_1e-16_ohm_m2": 18.5}, "ground_state": {"method": "r²SCAN+rVV10", "program": "dft", "energy_above_hull_meV_per_atom": 142, "magnetic_order": "none"}, "notes_on_the_results": {"notes": ["The plasma frequency is 4.89 eV along b, 4.54 along a and 4.49 along c, with a root mean square of 4.64. On their own k-mesh, these sums have 0.51 states per eV and atom at the Fermi level.", "The resistivity times λ is 16.0 × 10⁻¹⁶ Ω m² along b, 18.2 along a and 18.5 along c, with a harmonic mean of 17.5.", "The remaining notes are on the crystal's structure and ground state.", "The crystal's relaxation moved far from the starting structure."]}, "run_times": {"this_property": ["r²SCAN+rVV10 single point with band energies, 21 runs (20 atoms, 72 k-points): from 13 s (bands at 30 k-points) to 2.9 min (bands at 1,204 k-points) on 16 vCPUs, summing to 30 min.", "BoltzTraP2, band interpolation and Boltzmann transport, 6 runs (20 atoms): from 3 s (9 bands, 30 irreducible k-points) to 76 s (12 bands, 3,066 irreducible k-points) on 4 vCPUs (AMD EPYC), summing to 1.8 min.", "BoltzTraP2, band interpolation and Boltzmann transport (20 atoms, 12 bands, 8,432 irreducible k-points): 5.0 min on 32 vCPUs (AMD EPYC).", "Together these used 11 vCPU-hours."]}}